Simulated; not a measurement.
{"formula": "LaCu4AsP2", "space_group": "P4/nmm", "property": "optical response and colour of a metal", "method": {"name": "r²SCAN", "program": "dft", "known_error": "In our tests on 21 metals, its reflectance near 633 nm missed the measured one by 4 percentage points in the median, but by 19 to 28 in copper, TiN and AuAl₂, and in an earlier test by 38 in VN."}, "notes": ["The spectrum is that of independent particles, without local fields or spin–orbit coupling. The free electrons' damping isn't calculated, but taken as 0.1 eV. The transitions between bands are smeared by 0.1 eV, and their lifetimes, which would smooth peaks and dips, are left out.", "A reflectance is a flat surface's at normal incidence, and the colour is that of its mirror reflection in daylight. They and ε are means over polarisations. The film is free-standing and has that mean ε, and the sunlight is AM1.5G. The sphere is far smaller than the wavelength, and a value for a range is a mean over photon energy.", "r²SCAN puts the filled d bands of Cu too high, so any transitions from them begin too low, in a true metal by some tenths of an eV. r²SCAN misplaces the f levels of La, so the transitions from or to them are unreliable.", "The lowest plasmon is taken as the first energy at which ε₁ rises through zero with an ε₂ under 2, or under 5 if that zero is sharp. The strongest peak of energy loss can lie far higher. Over 8 eV ε₁ often grazes zero, so the plasmon can be many eV wide, and another zero could have counted. Its energy hasn't been tested against measurement."], "values": {"unscreened_plasma_energy_of_free_electrons_eV": 3.03, "least_unscreened_plasma_energy_over_polarisations_eV": 2.64, "polarisation_of_plasmon_and_onset": "across c", "lowest_plasmon_eV": 15.61, "interband_onset_eV": null, "reflectance_percent": {"450 nm": 52, "550 nm": 51, "633 nm": 49, "650 nm": 49}, "permittivity_at_633_nm": {"ε1": 13, "ε2": 20}, "interband_ε2": {"0.5 eV": 8.5, "0.75 eV": 3.0, "1 eV": 6.4, "1.25 eV": 9.8, "1.5 eV": 21, "2 eV": 20, "3 eV": 18, "5 eV": 7.6}, "colour_CIELAB": {"L*": 76, "a*": -1, "b*": -2, "C*": 2}, "sunlight_absorbed_by_an_opaque_piece_percent": 52, "daylight_through_a_10_nm_film_percent": 20, "width_of_hyperbolic_range_eV": 0.0, "absorption_of_a_small_sphere_in_water_um2_per_um3": {"400 to 700 nm": 10, "700 to 1350 nm": 3.1}, "mean_interband_ε2_from_800_to_2500_nm": 8.8}, "structure": {"origin_choice": 2, "cell": {"a": 5.879, "c": 7.377}, "sites": [["La", "2c", 0.25, 0.25, 0.0267], ["Cu", "8j", 0.0263, 0.0263, 0.6822], ["As", "2c", 0.25, 0.25, 0.4643], ["P", "4f", 0.75, 0.25, 0.1549]], "relaxed_in": "r²SCAN", "starting_structure": "a calculated one, made by putting other elements into a structure from the Materials Project or the Crystallography Open Database and relaxing it with the learned potential PET-OMat"}, "ground_state": {"method": "r²SCAN", "program": "dft", "energy_above_hull_meV_per_atom": 39, "magnetic_order": "none"}, "notes_on_the_results": {"notes": ["The free electrons' plasma energy is 3.03 eV (3.2 across c and 2.6 along c). The plasmon is given for light polarised across c, where the crystal conducts best. That polarisation's ε₁ first rises through zero at 0.74 eV, but with an ε₂ of 5.7 that is too damped to count as a plasmon. The lowest zero that is sharp, or has little loss, is the plasmon at 15.61 eV.", "Up to 8 eV, the mean ε₂ of the transitions between bands has local peaks of 22 at 2.4 eV and 9.5 at 6.2 eV. For light polarised across c, the ε₂ of the transitions between bands is already over 1 at 0.3 eV, the lowest energy that is looked at, so no onset is given. A clear window, in which it stays under 1 just above the plasmon, is looked for only where the plasmon lies under 5 eV.", "At 633 nm, depending on the polarisation, it reflects 46% across c and 55% along c, a contrast of 9 points.", "Between 0.5 and 5 eV, a small sphere of it in water absorbs with its most prominent peak at 0.71 eV, where its cross-section for each volume is 9.3 μm² per μm³ and ε is −2.7 + 6.0i for the polarisation that absorbs most. By 5 eV that cross-section has risen further, to 52. The sphere's plasmon needs ε₁ near −3.5 and a small ε₂.", "From 0.63 eV to 0.74 eV, ε₁ is negative for one polarisation and positive for another, and that is the widest of several such stretches. But to count as hyperbolic it has to be larger in size than ε₂ in both, and no such range is 0.05 eV wide. Within that stretch it comes nearest at 0.68 eV, where ε is −5.5 + 6.5i across c and 4.3 + 5.8i along c."]}, "run_times": {"this_property": ["r²SCAN single point with independent-particle optics (16 atoms, 256 k-points, 214 bands, k·p interpolation between the k-points): 4.3 min on 4 vCPUs (Intel Xeon)."]}}